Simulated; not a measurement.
{"formula": "W2Ir5Pd", "space_group": "Amm2", "property": "electric field gradients and quadrupole couplings", "method": {"name": "r²SCAN", "program": "our DFT code", "known_error": "These runs use's own PAW data, which differ from the ground state's."}, "notes": ["The gradients are for atoms at rest. Vzz is the tensor's principal value of largest size. A coupling is the size of eQVzz/h, for the isotope's tabulated quadrupole moment Q (Stone, IAEA, INDC(NDS)-0833, 2021). A site's number counts its element's sites in the structure's order.", "Spin–orbit coupling is left out, which can move the gradients at and beside W and Ir. In our tests it moved some heavy elements' by next to nothing, and Bi's in Bi₂Se₃ by over half.", "We haven't compared a gradient at W1 and W2 with measurement, so the known error doesn't cover it."], "caution": "Some of these results are doubtful; see the notes after them.", "structure": {"cell": {"a": 4.403, "b": 5.528, "c": 9.535}, "sites": [["W", "2a", 0, 0, 0], ["W", "2b", 0.5, 0, 0.3291], ["Ir", "2a", 0, 0, 0.5005], ["Ir", "4d", 0, 0.2483, 0.2499], ["Ir", "4e", 0.5, 0.2467, 0.5793], ["Pd", "2b", 0.5, 0, 0.8328]], "relaxed_in": "r²SCAN", "starting_structure": "a calculated one from the Open Quantum Materials Database"}, "values": {"sites": {"W1": {"Vzz_1e21_V_per_m2": 3.5, "asymmetry": 0.56}, "W2": {"Vzz_1e21_V_per_m2": -11.8, "asymmetry": 0.55}, "Ir1": {"Vzz_1e21_V_per_m2": -4.42, "asymmetry": 0.19, "Vzz_axis": "along a", "isotope": "191Ir", "quadrupole_coupling_size_MHz": 87.3, "highest_NQR_line_MHz": 43.9}, "Ir2": {"Vzz_1e21_V_per_m2": 2.69, "asymmetry": 0.41, "Vzz_axis": "at 74° to its shortest bond (to W)", "isotope": "191Ir", "quadrupole_coupling_size_MHz": 53.1, "highest_NQR_line_MHz": 27.3}, "Ir3": {"Vzz_1e21_V_per_m2": 6.04, "asymmetry": 0.72, "Vzz_axis": "at 82° to its shortest bond (to Ir)", "isotope": "191Ir", "quadrupole_coupling_size_MHz": 119, "highest_NQR_line_MHz": 64.6}, "Pd": {"Vzz_1e21_V_per_m2": 1.45, "asymmetry": 0.43, "isotope": "105Pd", "quadrupole_coupling_size_MHz": 23.1, "highest_NQR_line_MHz": 6.7}}}, "ground_state": {"method": "r²SCAN", "program": "our DFT code", "energy_above_hull_meV_per_atom": 72, "magnetic_order": "none"}, "notes_on_the_results": {"notes": ["By Löwdin's projections in our DFT code, Ir1's d orbitals hold 7.85 electrons, and dxy + dx²−y² − (dxz + dyz)/2 − dz² is +0.04, with z along the axis of Vzz; Ir2's d orbitals hold 7.90 electrons, and dxy + dx²−y² − (dxz + dyz)/2 − dz² is +0.01, with z along the axis of Vzz; Ir3's d orbitals hold 7.89 electrons, and dxy + dx²−y² − (dxz + dyz)/2 − dz² is −0.09, with z along the axis of Vzz. These counts move charge from anions to cations, so they compare only between sites with like neighbours, and to about 0.03 electron. A positive imbalance makes Vzz more positive, but uneven p orbitals, which aren't counted, often outweigh it.", "The gradient at Pd is what is left of large parts that cancel. In our repeats of gradients over 0.3 × 10²¹ V/m² that passed our other checks, our DFT code's and VASP's sizes differed by over a quarter at 3 of 36 sites of Pd.", "The gradient at Ir1, Ir2 and Ir3 is less sure than the known error says.", "At W1, W2 and Pd, a coarser mesh of k-points may change the gradient by up to a quarter, or by 0.04 × 10²¹ V/m² where it is small."]}, "run_times": {"this_property": ["Our DFT code, r²SCAN single point with electric field gradients (8 atoms, 3,744 k-points): 2.6 min on 4 vCPUs (Intel Xeon).", "Our DFT code, r²SCAN single point with electric field gradients on a coarser k-mesh as a check (8 atoms, 1,728 k-points): 2.3 min on 4 vCPUs (Intel Xeon).", "Our DFT code, r²SCAN single point (8 atoms, 756 k-points): 54 s on 4 vCPUs (AMD EPYC).", "Together these used 23 vCPU-minutes."]}}